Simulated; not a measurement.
{"formula": "Sb2(HPO3)3", "space_group": "P-1", "property": "Mössbauer parameters", "of": {"nucleus": "121Sb"}, "method": {"name": "r²SCAN", "program": "dft", "known_error": "In our tests its isomer shifts missed 16 measured ones by 0.5 mm/s on average, and its quadrupole couplings missed 83 measured ones of various elements, three of them Sb's, by 10% in the median."}, "notes": ["The parameters are for atoms at rest. Velocities are for the γ ray of 37.13 keV. The coupling is eQVzz, for the ground level's tabulated quadrupole moment Q of −543 mb (Stone, IAEA, INDC(NDS)-0833, 2021). A site's number counts its element's sites in the structure's order.", "The isomer shift is against InSb, from the density at the nucleus by a straight line that is fitted to the measured shifts of 16 sites. In our tests that line put InSb itself at +0.47 mm/s, and not at zero. How well it ranks similar crystals hasn't been tested.", "Spin–orbit coupling is left out, which can move the gradients at and beside Sb. In our tests it moved some heavy elements' by next to nothing, and Bi's in Bi₂Se₃ by over half.", "The remaining notes are on the crystal's structure and ground state.", "The gap in r²SCAN is typically 20 to 30% too narrow, by our tests."], "structure": {"cell": {"a": 7.391, "b": 8.386, "c": 9.212, "alpha": 66.65, "beta": 80.17, "gamma": 67.88}, "sites": [["Sb", "2i", 0.002, 0.4983, 0.2289], ["Sb", "2i", 0.319, 0.845, 0.9145], ["H", "2i", 0.1642, 0.0146, 0.2726], ["H", "2i", 0.4278, 0.1618, 0.5131], ["H", "2i", 0.494, 0.488, 0.3883], ["P", "2i", 0.2312, 0.2203, 0.5591], ["P", "2i", 0.2436, 0.1158, 0.1347], ["P", "2i", 0.4428, 0.5037, 0.7655], ["O", "2i", 0.1131, 0.2652, 0.4151], ["O", "2i", 0.1308, 0.3223, 0.0935], ["O", "2i", 0.1881, 0.0609, 0.6946], ["O", "2i", 0.1934, 0.393, 0.5945], ["O", "2i", 0.2186, 0.0664, -0.0015], ["O", "2i", 0.2163, 0.5902, 0.7634], ["O", "2i", 0.457, 0.061, 0.1762], ["O", "2i", 0.4775, 0.3772, 0.1935], ["O", "2i", 0.4901, 0.7, 0.1289]], "relaxed_in": "r²SCAN", "starting_structure": "a measured one from the Crystallography Open Database"}, "values": {"sites": {"Sb1": {"isomer_shift_mm_per_s": -5.43, "quadrupole_coupling_mm_per_s": 14.44, "Vzz_1e21_V_per_m2": -32.9, "asymmetry": 0.14, "Vzz_axis": "at 38° to its shortest bond (to O)"}, "Sb2": {"isomer_shift_mm_per_s": -6.56, "quadrupole_coupling_mm_per_s": 12.88, "Vzz_1e21_V_per_m2": -29.4, "asymmetry": 0.09, "Vzz_axis": "at 16° to its shortest bond (to O)"}}, "mean_isomer_shift_mm_per_s": -6.0}, "ground_state": {"method": "r²SCAN", "program": "dft", "energy_above_hull_meV_per_atom": 48, "magnetic_order": "none"}, "notes_on_the_results": {"notes": ["By Löwdin's projections, Sb1's valence shell holds 1.75 s and 1.70 p electrons, of which the p orbital along the axis of Vzz holds 0.75 electrons, and the two across it 0.48 each on average; Sb2's valence shell holds 1.77 s and 1.69 p electrons, of which the p orbital along the axis of Vzz holds 0.72 electrons, and the two across it 0.48 each on average. These counts move charge from anions to cations, so they compare only between sites with like neighbours, and to about 0.03 electron. In our tests such counts followed large changes of a gradient, but not always those of about 10%. In a few test crystals an s electron was worth about −19 mm/s of shift, and a p electron +1."]}, "run_times": {"this_property": ["r²SCAN single point with electric field gradients (34 atoms, 100 k-points): 47 s on 16 vCPUs (Intel Xeon).", "r²SCAN single point (34 atoms, 100 k-points): 37 s on 16 vCPUs (AMD EPYC).", "Together these used 22 vCPU-minutes."]}}